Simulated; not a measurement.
{"formula": "C10H26O6P2Sn", "space_group": "P-1", "property": "Mössbauer parameters", "of": {"nucleus": "119Sn"}, "method": {"name": "r²SCAN+rVV10", "program": "dft", "known_error": "In our tests its isomer shifts missed 27 measured ones by 0.12 mm/s on average, and its splittings were typically a quarter off, and too large for tin(II)."}, "notes": ["The parameters are for atoms at rest. Velocities are for the γ ray of 23.87 keV. The splitting has the sign of eQVzz, for the excited level's tabulated quadrupole moment Q of −132 mb (Stone, IAEA, INDC(NDS)-0833, 2021).", "The isomer shift is against CaSnO₃ or SnO₂, from the density at the nucleus by a straight line that is fitted to the measured shifts of 27 sites. How well it ranks similar crystals hasn't been tested.", "Spin–orbit coupling is left out, which can move the gradients at and beside Sn. In our tests it moved some heavy elements' by next to nothing, and Bi's in Bi₂Se₃ by over half.", "The remaining notes are on the crystal's structure and ground state.", "The gap in r²SCAN+rVV10 is typically 20 to 30% too narrow, by our tests."], "values": {"sites": {"Sn": {"isomer_shift_mm_per_s": 1.42, "quadrupole_splitting_mm_per_s": 4.72, "Vzz_1e21_V_per_m2": -57.0, "asymmetry": 0.03, "Vzz_axis": "towards a neighbouring C"}}}, "structure": {"cell": {"a": 5.099, "b": 7.532, "c": 11.158, "alpha": 85.82, "beta": 81.85, "gamma": 72.85}, "sites": [["Sn", "1a", 0, 0, 0], ["H", "2i", 0.0643, 0.287, 0.8661], ["H", "2i", 0.0689, 0.3851, 0.6545], ["H", "2i", 0.1474, 0.7504, 0.4943], ["H", "2i", 0.1542, 0.8665, 0.2731], ["H", "2i", 0.1652, 0.9663, 0.6951], ["H", "2i", 0.1333, 0.3265, 0.4344], ["H", "2i", 0.1768, 0.088, 0.4644], ["H", "2i", 0.1887, 0.4576, 0.0462], ["H", "2i", 0.2399, 0.619, 0.7741], ["H", "2i", 0.3722, 0.1031, 0.8416], ["H", "2i", 0.3841, 0.2146, 0.6171], ["H", "2i", 0.5101, 0.5071, 0.6608], ["H", "2i", 0.4891, 0.5809, 0.1865], ["C", "2i", 0.0696, 0.1106, 0.7215], ["C", "2i", 0.0764, 0.226, 0.5005], ["C", "2i", 0.1475, 0.1402, 0.8435], ["C", "2i", 0.1588, 0.242, 0.6242], ["C", "2i", 0.4594, 0.5446, 0.7555], ["P", "2i", 0.3473, 0.2892, 0.094], ["O", "2i", 0.1869, 0.1488, 0.1113], ["O", "2i", 0.3778, 0.7588, 0.9855], ["O", "2i", 0.377, 0.3349, 0.2269]], "relaxed_in": "r²SCAN+rVV10", "starting_structure": "a measured one from the Crystallography Open Database"}, "ground_state": {"method": "r²SCAN+rVV10", "program": "dft", "energy_above_hull_meV_per_atom": 101, "magnetic_order": "none"}, "notes_on_the_results": {"notes": ["By Löwdin's projections, Sn's valence shell holds 1.05 s and 1.48 p electrons, of which the p orbital along the axis of Vzz holds 0.67 electrons, and the two across it 0.40 each on average. These counts move charge from anions to cations, so they compare only between sites with like neighbours, and to about 0.03 electron. In our tests such counts followed large changes of a gradient, but not always those of about 10%. In a few test crystals an s electron was worth about +3.6 mm/s of shift, and a p electron −0.4."]}, "run_times": {"this_property": ["r²SCAN+rVV10 single point with electric field gradients (45 atoms, 112 k-points): 19 s on 16 vCPUs (AMD EPYC).", "r²SCAN+rVV10 single point (45 atoms, 112 k-points): 25 s on 16 vCPUs (AMD EPYC).", "Together these used 12 vCPU-minutes."]}}